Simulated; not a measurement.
{"material": "an amorphous solid of 81.5% SiO₂, 18.5% Na₂O by moles", "nominal_atomic_percent": {"Na": 12.33, "O": 60.5, "Si": 27.17}, "how_its_cells_were_made": "The learned potential PET-MAD-S 1.6 cooled 6 melts of about 98 atoms (starting temperature 3900 to 4300 K) at 86 to 95 K/ps, with its pressure corrected to DFT's, to 45% of their starting temperature, and then to 300 K in a few ps. VASP, in r²SCAN+rVV10 without spin, then relaxed each glass's atoms and volume at 0 K. Springs kept the hot anions from pairing. So fast a quench leaves more disorder than a real glass has, and the composition may really crystallise or unmix.", "cell": "Number 6 of 6. One cell's values scatter about the glass's.", "atoms_in_the_cell": {"Na": 12, "O": 58, "Si": 26}, "structure": {"method": "A learned potential's quench, last relaxed in r²SCAN+rVV10 by our DFT code.", "cubic_cell_side_angstrom": 11.255, "positions_angstrom": {"Na": [[7.6, 3.57, 4.3], [5.6, 2.18, 2.35], [8.95, 6.39, 2.37], [0.31, 6.18, 3.53], [4.81, 4.44, 0.61], [10.72, 6.37, 0.21], [10.14, 5.9, 6.31], [3.77, 10.24, 4.31], [8.93, 9.13, 0.85], [5.32, 10.53, 0.1], [1.65, 3.67, 1.35], [6.62, 11.1, 2.66]], "O": [[5.77, 5.8, 4.88], [3.1, 7.85, 4.75], [1.26, 5.07, 10.98], [10.72, 7.99, 1.98], [5.2, 6.16, 8.02], [4.33, 3.59, 4.53], [9.24, 0.81, 10.97], [7.16, 7.94, 5.66], [6.85, 5.12, 10.48], [8.47, 7.01, 0.18], [0.31, 2.64, 4.49], [9.33, 1.71, 5.42], [9.32, 2.72, 3.0], [6.51, 7.66, 9.68], [6.7, 1.42, 4.28], [1.41, 7.12, 9.3], [4.28, 0.19, 2.41], [7.24, 0.1, 9.47], [0.43, 4.84, 8.47], [7.62, 2.64, 9.94], [4.59, 1.35, 5.91], [3.06, 0.01, 0.06], [1.31, 9.3, 0.59], [5.98, 4.35, 2.65], [0.5, 0.29, 10.75], [8.47, 5.79, 4.72], [10.67, 4.83, 2.08], [9.87, 3.31, 7.4], [6.7, 9.29, 1.42], [1.19, 9.74, 3.18], [8.59, 3.84, 0.78], [6.73, 1.01, 0.68], [3.88, 8.05, 9.38], [1.69, 0.88, 2.11], [10.89, 2.44, 0.92], [6.89, 1.07, 6.99], [3.72, 5.73, 3.18], [10.68, 0.45, 3.43], [3.05, 5.88, 6.49], [2.36, 8.34, 7.19], [10.92, 2.47, 9.6], [5.95, 10.37, 5.46], [1.77, 0.48, 4.73], [4.57, 8.23, 2.69], [4.54, 3.78, 7.15], [9.29, 0.73, 7.91], [2.41, 2.73, 6.11], [5.46, 8.76, 7.49], [3.05, 5.01, 8.98], [3.58, 2.48, 1.14], [7.03, 7.34, 3.15], [5.83, 6.85, 0.83], [9.34, 4.63, 9.64], [0.3, 1.34, 6.77], [0.74, 6.82, 5.57], [7.8, 9.9, 7.3], [1.91, 9.77, 9.39], [2.01, 7.45, 2.36]], "Si": [[1.58, 5.48, 9.51], [6.59, 9.21, 6.44], [2.2, 7.2, 6.01], [3.95, 5.21, 7.64], [1.26, 1.8, 5.55], [7.01, 6.72, 10.93], [7.65, 1.16, 10.68], [3.36, 7.3, 3.25], [10.5, 3.82, 8.83], [3.25, 0.96, 1.47], [7.78, 0.13, 7.94], [10.7, 1.48, 10.87], [5.0, 4.86, 3.76], [7.15, 6.67, 4.64], [6.05, 7.98, 2.0], [1.72, 10.49, 10.83], [0.91, 8.62, 2.01], [6.1, 0.79, 5.58], [9.91, 3.53, 1.68], [2.37, 8.33, 8.81], [9.99, 1.76, 6.91], [10.19, 1.87, 4.05], [4.01, 2.86, 5.92], [8.08, 4.07, 10.52], [5.27, 7.65, 8.65], [1.02, 0.07, 3.32]]}}, "density": {"method": "The volume that VASP's r²SCAN+rVV10 gave after the learned potential's quench.", "known_error": "It was 4% from the measured density (root mean square) in 45 oxide glasses and dense films.", "g_per_cm3": 2.25}, "thermal_conductivity": {"method": "Calculated by the harmonic theory of Allen and Feldman, in r²SCAN+rVV10 without spin, by our plane-wave PAW DFT code. That relaxed the cell's atoms again at its volume, to 0.003 eV/Å, and found its force constants by perturbation theory, at 500 eV and Γ. They were interpolated to 4×4×4 wavevectors, with the long-ranged forces of the Born charges. A mode's diffusivity sums its couplings to the others by the heat flux, and we gave that sum's delta function a Gaussian's standard deviation of 1.4 meV, which is four spacings of the lower half of the modes. The modes have Bose–Einstein statistics, and the structure is frozen at every temperature. Anharmonicity, the long free paths of sound waves, any electrons' heat and a film's interfaces are left out.", "known_error": "It usually reads low, and it failed its check on films. For about 55 bulk oxide glasses at room temperature, it gave a median 0.8 of the measured value, and 0.65 to 1.1 for eight in ten. About a quarter of those were measured as diffusivities, which we multiplied by our own heat capacities. For 19 oxide and nitride films the median was 0.8 too, but that range was 0.5 to 1.6, and it predicted the changes between one laboratory's films no better than assuming none. In–Zn and In–Ga–Zn oxides read 0.45 to 0.75, and no oxide of Hf or Zr could be checked. Other temperatures are nearly unchecked, and the cold values can be much lower still, as Si₃N₄'s was at 100 K.", "at_300_k_w_per_m_k": 0.775, "along_x_y_and_z_at_300_k_w_per_m_k": [0.723, 0.792, 0.81], "by_temperature_w_per_m_k": {"100 K": 0.417, "150 K": 0.561, "200 K": 0.657, "250 K": 0.724, "300 K": 0.775, "400 K": 0.845, "500 K": 0.89, "600 K": 0.919}}, "dielectric_response": {"method": "Perturbation theory in r²SCAN+rVV10 by our DFT code, on a shifted 2×2×2 mesh, with the ions' part from the harmonic modes at Γ. One soft mode can dominate that part in a cell.", "known_error": "These weren't themselves checked against measurements. In 356 oxide cells both constants were a median 2% above those of a method in VASP, whose static constant erred by about 25% against measured oxides. That one was 1.6 to 1.8 times too high for five of nine films with much La or Zr, and only 0.4 to 0.6 of the four highest measured constants, those of Nb₂O₅, SrTa₂O₆, LaLuO₃ and a bismuth borate.", "electronic_dielectric_constant": 2.14, "static_dielectric_constant": 4.93, "mean_born_charges_e": {"Na": 1.06, "O": -1.58, "Si": 3.04}}, "run_times": ["r²SCAN+rVV10 relaxation, perturbation theory with a field and Allen–Feldman sums in our DFT code (96 atoms): 507 s on 16 vCPUs (AMD EPYC)."]}